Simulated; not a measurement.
{"formula": "VNi6Pt", "space_group": "P-6m2", "property": "Bader charges", "method": {"name": "r²SCAN, with Bader's analysis of the density", "program": "our DFT code", "known_error": "In our tests on over 100 crystals, our DFT code's and VASP's mean charges of an element differed by 0.01 e in the median, and by about 0.3 e at most, in perchlorates, where our DFT code's match a calculation with all the electrons."}, "notes": ["A Bader charge is not an oxidation state: in a salt it's usually smaller, and in an alloy it also counts how the atoms share the space.", "Our own script averages the atoms' charges, and gives any maximum of the density on a bond between two like atoms of a non-metal or metalloid to those atoms.", "Electrons between the atoms, as in an electride, count as an atom's unless the density has a maximum there.", "The values leave out spin–orbit coupling.", "The remaining notes are on the crystal's structure and ground state.", "r²SCAN can give a metal moments that are too large, or that the real one lacks, and can choose the wrong order."], "structure": {"cell": {"a": 5.053, "c": 4.107}, "sites": [["V", "1a", 0, 0, 0], ["Ni", "3j", 0.5036, 0.4964, 0], ["Ni", "3k", 0.8329, 0.1671, 0.5], ["Pt", "1d", "1/3", "2/3", 0.5]], "relaxed_in": "r²SCAN", "starting_structure": "a calculated one from the Alexandria database"}, "values": {"mean_charges_e": {"V": 1.14, "Ni": -0.09, "Pt": -0.63}, "mean_basin_volumes_Å3": {"V": 9.5, "Ni": 10.9, "Pt": 16.1}}, "ground_state": {"method": "r²SCAN", "program": "our DFT code", "energy_above_hull_meV_per_atom": 112, "magnetic_order": "ferrimagnetic"}, "run_times": {"this_property": ["Our DFT code, r²SCAN single point with Bader charges (8 atoms, 12×12×12 k-mesh, spin-polarised): 2.2 min on 4 vCPUs (AMD EPYC)."]}}